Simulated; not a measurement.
{"series": "The ions of MoOₙI, in the gas", "what_changes": "the number of O ligands, n", "about": "These values are gathered from the members' own records, and the series may have further members that aren't given here. A pair of members is compared in the methods that have both. The methods disagree on it if two put it in opposite orders, each by more than any stated margin, and it's otherwise too close to tell if one is within that margin. Signs are counted likewise. A percentage is null where the mean size is within the margin. Agreement between methods doesn't show that they're right.", "quantities": [{"quantity": "the vertical ionisation energy, in eV", "methods_and_checks": ["Single points in PySCF, in a triple-zeta basis with diffuse functions (quadruple zeta for CCSD(T)), on ωB97X-D3(BJ) structures, with a shared spin–orbit shift and, unless the value is vertical, zero-point energy. A member may never have been made. The check that follows covers only the members that are marked as within it. On 24 measured vertical ionisation energies of transition metals' compounds (d⁰ and d¹⁰ halides and oxides, metallocenes and two carbonyls), ωB97M-V is off by a mean of 0.22 eV (2.3%), which passes the limit of 5% that was set beforehand, as do its trends."], "members": [{"member": "MoI", "note": "The spin–orbit shift, which is only rough for a transition metal's ions, is 0.22 eV for this value.", "ωB97M-V": 7.86, "PBE0-D3(BJ)": 7.96, "r²SCAN-D4": 8.08, "B2GP-PLYP-D3(BJ)": 7.86, "CCSD(T)": 7.96}, {"member": "MoO2I", "ωB97M-V": 9.36, "PBE0-D3(BJ)": 9.24, "r²SCAN-D4": 9.07, "B2GP-PLYP-D3(BJ)": 8.8, "CCSD(T)": 9.05}], "agreement": {"margin": 0.05, "all methods": {"on_each_member's_sign": {"agree": 2, "disagree": 0}, "on_each_pair's_order": {"agree": 1, "disagree": 0}}, "PBE0-D3(BJ) against ωB97M-V": {"on_each_member's_sign": {"agree": 2, "disagree": 0}, "on_each_pair's_order": {"agree": 1, "disagree": 0}, "mean_difference": -0.01, "mean_absolute_difference_as_percent_of_the_mean_size": 1.3, "mean_absolute_difference_in_changes_between_members_as_percent_of_their_mean_size": 14.7}, "r²SCAN-D4 against ωB97M-V": {"on_each_member's_sign": {"agree": 2, "disagree": 0}, "on_each_pair's_order": {"agree": 1, "disagree": 0}, "mean_difference": -0.035, "mean_absolute_difference_as_percent_of_the_mean_size": 3.0, "mean_absolute_difference_in_changes_between_members_as_percent_of_their_mean_size": 34.0}, "B2GP-PLYP-D3(BJ) against ωB97M-V": {"on_each_member's_sign": {"agree": 2, "disagree": 0}, "on_each_pair's_order": {"agree": 1, "disagree": 0}, "mean_difference": -0.28, "mean_absolute_difference_as_percent_of_the_mean_size": 3.3, "mean_absolute_difference_in_changes_between_members_as_percent_of_their_mean_size": 37.3}, "CCSD(T) against ωB97M-V": {"on_each_member's_sign": {"agree": 2, "disagree": 0}, "on_each_pair's_order": {"agree": 1, "disagree": 0}, "mean_difference": -0.105, "mean_absolute_difference_as_percent_of_the_mean_size": 2.4, "mean_absolute_difference_in_changes_between_members_as_percent_of_their_mean_size": 27.3}}}, {"quantity": "the adiabatic ionisation energy, in eV", "methods_and_checks": ["Single points in PySCF, in a triple-zeta basis with diffuse functions (quadruple zeta for CCSD(T)), on ωB97X-D3(BJ) structures, with a shared spin–orbit shift and, unless the value is vertical, zero-point energy. A member may never have been made. Each ion has the lowest form that any start reached. Other isomers weren't searched for, and may lie lower. The check that follows covers only the members that are marked as within it. On 23 measured adiabatic ionisation energies of transition metals' compounds (small oxides, carbonyls, Cp compounds and three monofluorides), ωB97M-V is off by a mean of 0.22 eV (2.9%), which passes the limit of 5% that was set beforehand, as do its trends."], "members": [{"member": "MoI", "note": "The spin–orbit shift, which is only rough for a transition metal's ions, is 0.20 eV for this value.", "ωB97M-V": 7.85, "PBE0-D3(BJ)": 7.83, "r²SCAN-D4": 7.83, "B2GP-PLYP-D3(BJ)": 7.76, "CCSD(T)": 7.78}, {"member": "MoO2I", "ωB97M-V": 9.12, "PBE0-D3(BJ)": 8.98, "r²SCAN-D4": 8.85, "B2GP-PLYP-D3(BJ)": 8.66, "CCSD(T)": 8.91}], "agreement": {"margin": 0.05, "all methods": {"on_each_member's_sign": {"agree": 2, "disagree": 0}, "on_each_pair's_order": {"agree": 1, "disagree": 0}}, "PBE0-D3(BJ) against ωB97M-V": {"on_each_member's_sign": {"agree": 2, "disagree": 0}, "on_each_pair's_order": {"agree": 1, "disagree": 0}, "mean_difference": -0.08, "mean_absolute_difference_as_percent_of_the_mean_size": 0.9, "mean_absolute_difference_in_changes_between_members_as_percent_of_their_mean_size": 9.4}, "r²SCAN-D4 against ωB97M-V": {"on_each_member's_sign": {"agree": 2, "disagree": 0}, "on_each_pair's_order": {"agree": 1, "disagree": 0}, "mean_difference": -0.145, "mean_absolute_difference_as_percent_of_the_mean_size": 1.7, "mean_absolute_difference_in_changes_between_members_as_percent_of_their_mean_size": 19.7}, "B2GP-PLYP-D3(BJ) against ωB97M-V": {"on_each_member's_sign": {"agree": 2, "disagree": 0}, "on_each_pair's_order": {"agree": 1, "disagree": 0}, "mean_difference": -0.275, "mean_absolute_difference_as_percent_of_the_mean_size": 3.2, "mean_absolute_difference_in_changes_between_members_as_percent_of_their_mean_size": 29.1}, "CCSD(T) against ωB97M-V": {"on_each_member's_sign": {"agree": 2, "disagree": 0}, "on_each_pair's_order": {"agree": 1, "disagree": 0}, "mean_difference": -0.14, "mean_absolute_difference_as_percent_of_the_mean_size": 1.6, "mean_absolute_difference_in_changes_between_members_as_percent_of_their_mean_size": 11.0}}}, {"quantity": "the adiabatic electron affinity, in eV", "methods_and_checks": ["Single points in PySCF, in a triple-zeta basis with diffuse functions (quadruple zeta for CCSD(T)), on ωB97X-D3(BJ) structures, with a shared spin–orbit shift and, unless the value is vertical, zero-point energy. A member may never have been made. Each ion has the lowest form that any start reached. Other isomers weren't searched for, and may lie lower. The check that follows covers only the members that are marked as within it. On 36 measured adiabatic electron affinities of transition metals' compounds (mostly oxides and carbonyls, with only two halides), ωB97M-V is off by a mean of 0.20 eV (9.8%), which passes the limit of 12% that was set beforehand, as do its trends."], "members": [{"member": "MoI", "ωB97M-V": 1.38, "PBE0-D3(BJ)": 1.4, "r²SCAN-D4": 1.45, "B2GP-PLYP-D3(BJ)": 1.32, "CCSD(T)": 1.49}, {"member": "MoO2I", "ωB97M-V": 2.81, "PBE0-D3(BJ)": 2.68, "r²SCAN-D4": 2.53, "B2GP-PLYP-D3(BJ)": 2.45, "CCSD(T)": 2.6}], "agreement": {"margin": 0.05, "all methods": {"on_each_member's_sign": {"agree": 2, "disagree": 0}, "on_each_pair's_order": {"agree": 1, "disagree": 0}}, "PBE0-D3(BJ) against ωB97M-V": {"on_each_member's_sign": {"agree": 2, "disagree": 0}, "on_each_pair's_order": {"agree": 1, "disagree": 0}, "mean_difference": -0.055, "mean_absolute_difference_as_percent_of_the_mean_size": 3.6, "mean_absolute_difference_in_changes_between_members_as_percent_of_their_mean_size": 10.5}, "r²SCAN-D4 against ωB97M-V": {"on_each_member's_sign": {"agree": 2, "disagree": 0}, "on_each_pair's_order": {"agree": 1, "disagree": 0}, "mean_difference": -0.105, "mean_absolute_difference_as_percent_of_the_mean_size": 8.4, "mean_absolute_difference_in_changes_between_members_as_percent_of_their_mean_size": 24.5}, "B2GP-PLYP-D3(BJ) against ωB97M-V": {"on_each_member's_sign": {"agree": 2, "disagree": 0}, "on_each_pair's_order": {"agree": 1, "disagree": 0}, "mean_difference": -0.21, "mean_absolute_difference_as_percent_of_the_mean_size": 10.0, "mean_absolute_difference_in_changes_between_members_as_percent_of_their_mean_size": 21.0}, "CCSD(T) against ωB97M-V": {"on_each_member's_sign": {"agree": 2, "disagree": 0}, "on_each_pair's_order": {"agree": 1, "disagree": 0}, "mean_difference": -0.05, "mean_absolute_difference_as_percent_of_the_mean_size": 7.6, "mean_absolute_difference_in_changes_between_members_as_percent_of_their_mean_size": 22.4}}}, {"quantity": "the peak of the total cross section for ionisation by electrons, in Å²", "methods_and_checks": ["The binary-encounter-Bethe (BEB) model, on PySCF's Hartree–Fock orbitals with its threshold moved to DFT's ionisation energy, or on G₀W₀'s levels from ωB97X-D3(BJ). Both have core potentials beyond Ne. On 1 measured peak cross section of a transition metal's compound, BEB on Hartree–Fock's levels is off by 0.30 Å² (2.0%), but that is too few to judge."], "members": [{"member": "MoI", "BEB on Hartree–Fock's levels": 11.9, "BEB on G₀W₀'s levels": 13.2}, {"member": "MoO2I", "BEB on Hartree–Fock's levels": 11.1, "BEB on G₀W₀'s levels": 12.5}], "agreement": {"BEB on G₀W₀'s levels against BEB on Hartree–Fock's levels": {"on_each_member's_sign": {"agree": 2, "disagree": 0}, "on_each_pair's_order": {"agree": 1, "disagree": 0}, "mean_difference": 1.35, "mean_absolute_difference_as_percent_of_the_mean_size": 11.7, "mean_absolute_difference_in_changes_between_members_as_percent_of_their_mean_size": 12.5}}}, {"quantity": "the mean static electronic polarisability, in Å³", "methods_and_checks": ["ωB97M-V without its VV10 term, in PySCF, with all electrons in x2c-TZVPPall and diffuse functions. The polarisability is the electronic part alone, from the dipole in small static fields. The check that follows covers only the members that are marked as within it. On 16 measured polarisabilities (of hydrides, halides, three metallocenes and OsO4), ωB97M-V is off by a mean of 0.31 Å³ (3.6%), which passes the limit of 6% that was set beforehand, as do its trends."], "members": [{"member": "MoI", "ωB97M-V": 13.1}, {"member": "MoO2I", "ωB97M-V": 11.8}]}]}